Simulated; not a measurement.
{"formula": "BaPd12Ge6", "space_group": "R-3m", "property": "orbital make-up of the electronic states", "method": {"name": "r²SCAN, with Löwdin's projections of the states", "program": "our DFT code", "known_error": "In our tests on 61 crystals, our DFT code and VASP agreed within 0.05 eV on a centre and 1 point on a share nine times in ten, but another choice of orbitals often changes a share by 10 to 60% of itself, and typically moves a centre by 0.1 eV, or by 0.3 for an early metal's d and 0.7 for a metal's p."}, "notes": ["Our DFT code projects the states on free atoms' orbitals, made orthogonal by Löwdin's method, and our own script averages over energy, so counts and shares are approximate.", "A shell's centre is the mean energy of the middle 80% of its filled states, over all its element's atoms, and its marks are the means around their 10% and 90% points. Its count includes its share of the bonds, so a formally empty shell has one too.", "Energies are from the Fermi level, and states are counted down to −12 eV, or −17 for Ba 5p, Ge 4s and Ge 4p. A shell may have gaps between its marks, so its centre is a mean and needn't be a level. Weight in a distant band can pull a mark far out, and the centre too.", "Densities of states are of both spins, and are converged to about 5%, except beside narrow peaks and in dips. Those at the Fermi level are averaged over about 0.1 eV, so beside a steep edge they take in its tail.", "The rest of the states lies in shells that aren't named, such as most elements' outer s, or in no orbital, as between the atoms. Most metals' empty p shells aren't projected on, so their neighbours' counts and shares take in part of that weight.", "The empty d shell of Ba is projected on for the shares, and not for the counts.", "The d shell of Ba is wide enough to take in part of the neighbours' states, so its weight at the Fermi level can be too high.", "These states are calculated without spin–orbit coupling, which would split Ba 5p."], "structure": {"cell": {"a": 11.465, "c": 8.711}, "sites": [["Ba", "3a", 0, 0, 0], ["Pd", "18g", 0.3733, 0, 0.5], ["Pd", "18h", 0.0907, 0.9093, 0.3528], ["Ge", "18h", 0.1448, 0.8552, 0.6102]], "relaxed_in": "r²SCAN", "starting_structure": "a calculated one from the Alexandria database"}, "values": {"filled_shells": {"Ba 5p": {"electrons_per_atom": 6.0, "centre_eV": -13.84, "lower_mark_eV": -13.9, "upper_mark_eV": -13.6}, "Pd 4d": {"electrons_per_atom": 9.3, "centre_eV": -3.37, "lower_mark_eV": -5.3, "upper_mark_eV": -1.7}, "Ge 4s": {"electrons_per_atom": 1.4, "centre_eV": -9.44, "lower_mark_eV": -10.9, "upper_mark_eV": -2.5}, "Ge 4p": {"electrons_per_atom": 2.8, "centre_eV": -4.08, "lower_mark_eV": -6.2, "upper_mark_eV": -0.6}}, "states_at_the_fermi_level_per_eV_per_atom": 0.45, "mean_states_per_eV_per_atom_in_ranges_from_the_fermi_level": {"−1.5 to 0 eV": 0.42, "−0.3 to 0 eV": 0.37, "0 to 0.3 eV": 0.43, "0 to 1.5 eV": 0.33}, "shares_at_the_fermi_level_percent": {"Pd 4d": 39, "Ge 4p": 37, "Ba 5d": 10, "Ge 4s": 5, "the rest": 10}, "states_at_the_fermi_level_per_eV_per_atom_of_its_element": {"Ba 5d": 0.82, "Pd 4d": 0.28, "Ge 4s": 0.065, "Ge 4p": 0.53}}, "ground_state": {"method": "r²SCAN", "program": "our DFT code", "energy_above_hull_meV_per_atom": 46, "magnetic_order": "none"}, "notes_on_the_results": {"notes": ["Within 1.5 eV of the Fermi level the density of states, per eV and atom and averaged over about 0.1 eV, is highest (0.85) at the lower end of that range. Within 1.5 eV of the Fermi level it is lowest (0.23) at +1.25 eV."]}, "run_times": {"this_property": ["Our DFT code, r²SCAN single point with density of states, 2 runs (19 atoms, 6×6×6 k-mesh, 10×10×10 k-mesh for the density of states): 64 to 79 s each on 16 vCPUs (Intel Xeon).", "Of these, the runs added for the analysis of the shells (methods run: r²SCAN) used 21 vCPU-minutes.", "Of these, the runs added for the analysis of the Fermi level (methods run: r²SCAN) used 17 vCPU-minutes.", "A calculation may also rest on runs that weren't added for it."]}}